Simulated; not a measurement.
{"formula": "CuCo2O4", "space_group": "Cm", "property": "magnetic ordering temperature, exchange couplings and magnons", "method": {"name": "r²SCAN linear response, with a classical Monte Carlo", "program": "The DFT code and UppASD 6.0.2", "known_error": "On insulators it came within a fifth of the measured ordering temperature for 10 of 16 in our first test, but within a quarter for only 3 of 11 in a second, where it gave 0.5 to 5 times the measured one."}, "notes": ["These values belong to the calculated collinear order, which may well not be the real one, and another order would have others.", "The spins are turned slightly, with all the electrons free to relax, and the energy is mapped on E = −Σ J e·e over pairs of unit vectors, so a positive J favours parallel spins.", "The response is on a k-mesh of 108 points, with 292 empty bands and a smearing of 0.05 eV.", "The response leaves out the U with which the crystal was relaxed.", "The model leaves out anisotropy, which can hold a collinear order against a small gain.", "The Curie–Weiss temperature is much rougher than an ordering temperature, and can have the wrong sign where couplings compete.", "A coupling's neighbours are the number of such pairs that an atom of its first site has, on average.", "On Cu, r²SCAN's magnons are probably too high, as Sr₂CuO₂Cl₂'s are by over half.", "An element's sites are numbered as they come in the structure.", "The remaining notes are on the crystal's structure and ground state.", "In our tests on ten oxides and oxychlorides of divalent Cu, the gap in r²SCAN with a U missed measured ones by 0.4 eV on average, and was from 1.0 too narrow to 0.4 too wide.", "r²SCAN+U can choose the wrong magnetic order, or give one to a crystal that really has none.", "Where Cu is beyond divalent, the gap and the moments can be false: r²SCAN with a U gave both to LaCuO₃, whose films are paramagnetic metals (Wang et al., arXiv:2504.07369, 2025).", "With a U, an order of the d orbitals can distort a crystal far more than it really does."], "caution": "Some of these results are doubtful; see the notes after them.", "values": {"neel_temperature_K": null, "mean_field_temperature_K": null, "curie_weiss_temperature_K": -143, "model_keeps_the_order": false, "magnon_bandwidth_meV": null, "mean_spins_with_what_they_induce_μB": {"Cu1": 1.55, "Cu2": 0.88, "Co2": 2.9}, "chief_couplings": [{"pair": "Cu1–Cu2", "distance_Å": 3.21, "neighbours": 1, "spins": "opposed", "J_meV": -23.1}, {"pair": "Cu1–Cu2", "distance_Å": 3.41, "neighbours": 2, "spins": "parallel", "J_meV": 7.8}, {"pair": "Cu1–Co2", "distance_Å": 3.26, "neighbours": 1, "spins": "parallel", "J_meV": -7.1}, {"pair": "Cu1–Co2", "distance_Å": 3.39, "neighbours": 2, "spins": "opposed", "J_meV": -9.7}, {"pair": "Cu2–Co2", "distance_Å": 3.44, "neighbours": 2, "spins": "parallel", "J_meV": -2.4}, {"pair": "Cu2–Co2", "distance_Å": 3.58, "neighbours": 1, "spins": "opposed", "J_meV": -7.3}, {"pair": "Cu2–Co2", "distance_Å": 3.58, "neighbours": 1, "spins": "opposed", "J_meV": -3.6}, {"pair": "Cu1–Cu1", "distance_Å": 5.78, "neighbours": 2, "spins": "parallel", "J_meV": -6.4}]}, "structure": {"cell": {"a": 9.769, "b": 5.782, "c": 5.867, "beta": 126.47}, "sites": [["Cu", "2a", 0, 0, 0], ["Cu", "2a", 0.3644, 0, 0.1144], ["Co", "2a", 0.0012, 0, 0.4998], ["Co", "2a", 0.6266, 0, 0.8742], ["Co", "4b", 0.2509, 0.2507, 0.4989], ["O", "2a", 0.2469, 0, 0.7089], ["O", "2a", 0.2512, 0, 0.2884], ["O", "2a", 0.7532, 0, 0.7142], ["O", "2a", 0.7599, 0, 0.2898], ["O", "4b", 0.0077, 0.2201, 0.2652], ["O", "4b", 0.4916, 0.2788, 0.7327]], "relaxed_in": "r²SCAN+U (U = 3 eV on Cu and 2.3 eV on Co)", "starting_structure": "a calculated one from the Alexandria database"}, "ground_state": {"method": "r²SCAN+U", "program": "dft", "energy_above_hull_meV_per_atom": 30, "magnetic_order": "antiferromagnetic"}, "notes_on_the_results": {"notes": ["In this calculation it is an insulator, with a gap of 0.14 eV. That is judged on a k-mesh, between whose points so narrow a gap may close. The moments on O5 (0.19 μB) and O3 (0.18 μB) count as induced, and not as spins.", "All of one atom's couplings add up to: Cu1 +42.0, Cu2 +45.9, Co2 +20.8 meV. In such a sum each counts as positive where it favours this order. The model fades them out between 7 and 14 Å, and each sum is of the faded ones, though the chief couplings are given whole. In the model, parallel spins lie 39 meV per spin above this order, with the structure held.", "Cooled in UppASD, the model ends in a spiral or canted state, 0.27 meV per spin below this order. That gain is 1.4% of the cooled state's energy. In that state the Cu1–Co2 pairs at 3.26 Å that are parallel in this order have a mean cosine of +0.21, and the Cu1–Co2 pairs at 3.39 Å that are opposed in this order have a mean cosine of −0.82.", "In a classical Monte Carlo (UppASD) the cooled state orders at 47 K, against 152 K in mean field. Since that state isn't the collinear order that was calculated, neither of its temperatures is given as a value.", "With the same couplings, quantum spins that all had one S would have mean-field and Curie–Weiss temperatures (S + 1)/S times as large as these classical ones. But the model's moments differ in size, and if the real spins do too, no such factor holds.", "The remaining notes are on the crystal's structure and ground state.", "The crystal's relaxation began in space group R3m with 14 atoms in the primitive cell, and didn't keep that symmetry.", "Another structure of this formula, one from the Materials Project in space group I4_1/amd, lies 28 meV per atom below the crystal."]}, "run_times": {"this_property": ["r²SCAN single point (28 atoms, 60 k-points, spin-polarised, light settings): 55 s on 16 vCPUs (Intel Xeon).", "r²SCAN single point with exchange couplings (28 atoms, 108 k-points, spin-polarised): 72 min on 16 vCPUs (Intel Xeon).", "UppASD, classical Heisenberg Monte Carlo temperature scan with the model's ground state (6 spins and 762 couplings per cell, supercells of some thousands of spins): 35 s on 16 vCPUs (Intel Xeon).", "Together these used 20 vCPU-hours."]}}